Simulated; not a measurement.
{"formula": "CuInTe2", "space_group": "I-42d", "property": "sound speeds, the Debye temperature, and rough estimates of the thermal conductivity", "method": {"name": "Christoffel's equation for sound, starting from the crystal as relaxed in RPBE", "program": "dft", "run_in": "RPBE", "by_quantity": ["Debye temperature, longitudinal speed of sound, transverse speed of sound: RPBE, from the elastic constants"], "in_general": "The elastic constants, from strained cells in the ground state's own method, give the speeds and the Debye temperature. Cahill's model gives the conductivity of a glass, and Slack's formula a rough one for the crystal, with no scattering calculated and the anharmonicity guessed from Poisson's ratio. In our test on 51 measured crystals, with r²SCAN's elastic constants, Slack's was typically off by a factor of 2.6, either way. The ground state's own program gives the stresses. Our own scripts fit the elastic constants to them, and apply the published formulas."}, "structure": {"cell": {"a": 6.378, "c": 12.811}, "sites": [["Cu", "4a", 0, 0, 0], ["In", "4b", 0, 0, 0.5], ["Te", "8d", 0.2165, 0.25, 0.125]], "relaxed_in": "RPBE", "starting_structure": "a measured one from the Crystallography Open Database"}, "values": {"longitudinal_sound_speed_of_a_polycrystal_in_km/s": 3.34, "shear_sound_speed_of_a_polycrystal_in_km/s": 1.83, "Debye_mean_of_the_sound_speeds_in_km/s": 2.02, "highest_sound_speed_in_any_direction_in_km/s": 3.56, "lowest_sound_speed_in_any_direction_in_km/s": 1.45, "acoustic_impedance_of_a_polycrystal_in_MRayl": 18.4, "Debye_temperature_from_the_elastic_constants_in_K": 188, "least_lattice_thermal_conductivity_at_300_K_by_Cahill's_model_in_W/(m_K)": 0.37, "lattice_thermal_conductivity_at_300_K_by_Slack's_formula_in_W/(m_K)": null}, "notes_on_the_results": {"notes": ["Sound, from the elastic constants by the DFT code's RPBE: in a polycrystal 3.34 km/s lengthwise and 1.83 in shear, from a bulk modulus of 36.8 GPa, a shear modulus of 18.5 GPa and a density of 5.53 g/cm³. Its acoustic impedance is 18.4 MRayl.", "The three waves' speeds in km/s are 3.08, 2.14 and 2.12 along a; 3.08, 2.12 and 2.12 along c. Over all directions they range from 1.45 to 3.56.", "Debye temperature: 188 K, from a mean speed of 2.02 km/s, which is over the single crystal's directions and weights the slowest waves most.", "Cahill's model gives 0.37 W/(m K) at 300 K for the conductivity that its lattice would have as a glass, which is roughly the least that it could have.", "In RPBE it is a metal, whose electrons carry and scatter heat, so Slack's estimate is left out."]}, "run_times": {"this_calculation": ["RPBE relaxation in a fixed cell for the elastic constants, 4 runs (8 atoms, 11×11×11 k-mesh): from 80 s to 7.6 min (both of those: 5 steps) on 16 vCPUs, summing to 19 min."]}}